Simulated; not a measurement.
{"formula": "C12H19N5O2", "space_group": "P-1", "property": "refractive index and optical absorption", "method": {"name": "r²SCAN+rVV10 by independent particles, moved to HSE06's gap, without excitons, local fields, phonons or spin–orbit coupling", "program": "dft", "known_error": "In our tests on three crystals of molecules or rare-gas atoms the refractive index was 6 to 9% too high, partly because their relaxed cells are denser than the measured ones."}, "notes": ["Local fields, which are strong in a molecule or a molecular ion, would lower the index most along its bonds, and can halve the birefringence, though they hardly changed a carbonate's.", "The onsets rest on HSE06's gap, which is too narrow in such crystals, and leave out excitons, which lower a real edge and so take back much of that error, or reverse it. In our two tests, that gap lay 0.3 and 0.4 eV above the measured edge of absorption.", "Coordinates of k are in the reciprocal axes of the conventional cell.", "The remaining notes are on the crystal's structure and ground state.", "In a crystal of molecules, the gap in r²SCAN+rVV10 was typically 35 to 45% narrower than by G₀W₀ in our tests."], "caution": "Some of these results are doubtful; see the notes after them.", "values": {"refractive_index_at_long_wavelengths": 1.76, "electronic_permittivity": 3.08, "refractive_index_at_589_nm": 1.81, "refractive_index_at_589_nm_by_polarisation": {"at 27° from c": 1.6, "at 15° from b": 1.81, "nearly perpendicular to the bc plane": 2.0}, "birefringence_at_long_wavelengths": 0.318, "birefringence_at_589_nm": 0.392, "abbe_number": 17, "onset_of_direct_absorption_at_1_per_μm_eV": 3.56, "onset_above_band_gap_eV": 0.04, "onset_of_direct_absorption_at_10_per_μm_eV": 3.62, "direct_absorption_at_589_nm_per_μm": 0, "efficiency_of_an_ideal_solar_cell_0.5_μm_thick_by_direct_absorption_percent": 1.0}, "structure": {"cell": {"a": 7.691, "b": 9.332, "c": 9.577, "alpha": 102.98, "beta": 110.28, "gamma": 102.93}, "sites": [["C", "2i", 0.0313, 0.3401, 0.0426], ["C", "2i", 0.0527, 0.2001, 0.0927], ["C", "2i", 0.0912, 0.9927, 0.7225], ["C", "2i", 0.0946, 0.1074, 0.3126], ["C", "2i", 0.102, 0.1433, 0.7017], ["C", "2i", 0.2497, 0.5104, 0.2937], ["C", "2i", 0.2604, 0.7975, 0.7343], ["C", "2i", 0.2649, 0.0676, 0.3906], ["C", "2i", 0.2864, 0.3768, 0.3511], ["C", "2i", 0.2869, 0.4123, 0.7641], ["C", "2i", 0.4411, 0.2375, 0.8786], ["C", "2i", 0.4495, 0.0755, 0.8262], ["H", "2i", 0.0002, 0.315, 0.9178], ["H", "2i", 0.0875, 0.8952, 0.9695], ["H", "2i", 0.0903, 0.6283, 0.9392], ["H", "2i", 0.1272, 0.5397, 0.3128], ["H", "2i", 0.1539, 0.7333, 0.6126], ["H", "2i", 0.1619, 0.1602, 0.059], ["H", "2i", 0.1901, 0.4154, 0.6514], ["H", "2i", 0.2259, 0.7353, 0.8101], ["H", "2i", 0.2368, 0.4604, 0.8531], ["H", "2i", 0.3186, 0.4062, 0.4763], ["H", "2i", 0.3491, 0.8958, 0.469], ["H", "2i", 0.3802, 0.6142, 0.3551], ["H", "2i", 0.4062, 0.8026, 0.7409], ["H", "2i", 0.4373, 0.4836, 0.7975], ["H", "2i", 0.4158, 0.3571, 0.3372], ["H", "2i", 0.4198, 0.2607, 0.9886], ["H", "2i", 0.4214, 0.6775, 0.0997], ["H", "2i", 0.4398, 0.9433, 0.0776], ["H", "2i", 0.4924, 0.0613, 0.7275], ["O", "2i", 0.2065, 0.4701, 0.1292], ["O", "2i", 0.4399, 0.1498, 0.4335], ["N", "2i", 0.0531, 0.8188, 0.3631], ["N", "2i", 0.112, 0.2386, 0.2626], ["N", "2i", 0.2291, 0.9284, 0.4165], ["N", "2i", 0.2606, 0.9581, 0.7805], ["N", "2i", 0.2834, 0.2539, 0.7521]], "relaxed_in": "r²SCAN+rVV10", "starting_structure": "a measured one from the Crystallography Open Database"}, "ground_state": {"method": "r²SCAN+rVV10", "program": "dft", "energy_above_hull_meV_per_atom": 214, "magnetic_order": "none"}, "notes_on_the_results": {"notes": ["Every transition is moved up by 0.85 eV, which makes the least direct gap 3.56 eV, as in HSE06. The band gap in HSE06 is 3.53 eV, and without phonons nothing is absorbed between the two.", "The transition across r²SCAN+rVV10's least direct gap, at a point near k = (−0.46, 0.3, 0.37), is weak: its Kane energy 2|p|²/m is 0.05 eV, as a mean over polarisations. The first transition at that point whose mean Kane energy is 1 eV or more lies 1.67 eV higher. But absorption is strong just above that gap, so the transition across the least direct gap doesn't describe the edge.", "Some polarisation reaches 1 per μm at 3.56 eV, but from 4.30 to 4.48 eV none does, and only at 5.18 eV do they all. The first polarisation lies nearly perpendicular to the bc plane and the last at 21° from c, 78° apart. In between, the strongest absorption falls back to 0.00 per μm, at 4.34 eV.", "Up to 11 eV, the mean ε₂, smoothed by 0.1 eV, has 6 peaks, of which the lowest in energy and the most prominent are 2.8 at 3.8 eV, 2.7 at 5.3 eV, 1.1 at 7.4 eV and 1.3 at 8.8 eV.", "A weaker band lies below the main absorption, and the onset at 1 per μm may be either's.", "The remaining notes are on the crystal's structure and ground state.", "Its volume ends 7% smaller than in the measured structure from which it began. The calculation leaves out thermal and zero-point expansion."]}, "run_times": {"this_property": ["HSE06 single point with band energies (76 atoms, 18 k-points, bands at 8 k-points): 60 s on 32 vCPUs (Intel Xeon).", "r²SCAN+rVV10 single point with independent-particle optics (76 atoms, 36 k-points, 264 bands, k·p interpolation between the k-points): 43 s on 16 vCPUs (AMD EPYC).", "r²SCAN+rVV10 single point with independent-particle optics (76 atoms, 36 k-points, 1 k-point for the optics, 100 empty bands): 43 s on 16 vCPUs (AMD EPYC).", "Together these used 55 vCPU-minutes."]}}